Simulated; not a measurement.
{"formula": "K2Li3I5", "space_group": "C2/m", "property": "spin–orbit splittings at the band edges", "method": {"name": "r²SCAN with spin–orbit coupling", "program": "dft", "known_error": "In our tests on 11 semiconductors with no atom heavier than tellurium, r²SCAN's split-off energies were typically 5% under the measured ones (in Carrier and Wei, arXiv:cond-mat/0403409), while its gaps are usually too narrow, and its spin splittings have had only one test against measurement (Sakano et al., arXiv:1205.3005)."}, "notes": ["The bands, and so the gap, were made self-consistent with spin–orbit coupling, with no atom moved.", "The crystal has an inversion, which with time reversal keeps every level twofold, so no band's spins are split.", "The remaining notes are on the crystal's structure and ground state.", "The gap of a halide in r²SCAN+rVV10 is typically 25 to 35% too narrow, by our tests.", "With spin–orbit coupling a gap in r²SCAN+rVV10 is usually too narrow, so it needn't be nearer the real one than the gap without."], "caution": "Some of these results are doubtful; see the notes after them.", "structure": {"cell": {"a": 15.347, "b": 4.528, "c": 10.942, "beta": 117.75}, "sites": [["K", "4i", 0.1762, 0, 0.7418], ["Li", "2a", 0, 0, 0], ["Li", "4i", 0.4342, 0, 0.6938], ["I", "2d", 0, 0.5, 0.5], ["I", "4i", 0.1627, 0, 0.3024], ["I", "4i", 0.3924, 0, 0.0651]], "relaxed_in": "r²SCAN+rVV10", "starting_structure": "a calculated one from the Alexandria database"}, "values": {"r²SCAN_gap_without_the_coupling_eV": 4.73, "r²SCAN_gap_with_the_coupling_eV": 4.47, "valence_top_at": "Γ", "conduction_bottom_at": "Γ", "valence_spin_splitting_meV": 0, "valence_spin_splitting_coefficient_α_eV_Å": 0, "conduction_spin_splitting_meV": 0, "conduction_spin_splitting_coefficient_α_eV_Å": 0}, "ground_state": {"method": "r²SCAN+rVV10", "program": "dft", "energy_above_hull_meV_per_atom": 3, "magnetic_order": "none"}, "notes_on_the_results": {"notes": ["Without the coupling, the valence edge at Γ has three levels within 220 meV. With it, the second pair of levels there lies 131 meV lower than the first, and the third 514 meV lower. The closest fit to one threefold level has a split-off energy of 422 meV. That doesn't count as a value, since without the coupling another level lies only 186 meV beyond them, and may be among those pairs.", "Without the coupling, the conduction edge isn't a threefold level that lies clear of the other bands, so it gets no split-off energy."]}, "run_times": {"this_property": ["r²SCAN single point, 2 runs (10 atoms): 18 s (30 k-points) and 22 s (108 k-points) on 4 vCPUs (Intel Xeon).", "r²SCAN single point with band energies (10 atoms, 30 k-points, bands at 89 k-points): 10 s on 16 vCPUs (Intel Xeon).", "r²SCAN single point with band energies (10 atoms, 30 k-points, bands at 5 k-points): 8 s on 4 vCPUs (Intel Xeon).", "r²SCAN+SOC single point with band energies (10 atoms, 30 k-points, with a search for the band edges over many further k-points): 11 s on 16 vCPUs (Intel Xeon).", "Together these used 8.8 vCPU-minutes."]}}